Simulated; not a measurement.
{"formula": "Ca8Bi5As", "space_group": "I-4", "property": "band gap", "method": {"name": "HSE06, without phonons or spin–orbit coupling", "program": "dft", "known_error": "In our tests HSE06 closed several narrow gaps, of up to 0.3 eV, and an optical one of 0.75 eV. A zero can also be false where the real crystal has a lower symmetry."}, "caution": "The crystal's structure or ground state is in some doubt; see the notes after the results.", "structure": {"cell": {"a": 9.447, "c": 9.543}, "sites": [["Ca", "8g", 0.0703, 0.1922, 0.3024], ["Ca", "8g", 0.0741, 0.3297, 0.9594], ["Bi", "2a", 0, 0, 0], ["Bi", "8g", 0.122, 0.2519, 0.6308], ["As", "2c", 0, 0.5, 0.25]], "relaxed_in": "r²SCAN+rVV10", "starting_structure": "a calculated one from the Alexandria database"}, "values": {"band_gap_eV": 0.0, "band_gap_with_spin_orbit_eV": null}, "ground_state": {"method": "r²SCAN+rVV10", "program": "dft", "energy_above_hull_meV_per_atom": 19, "band_gap_eV": 0.0, "band_gap_with_spin_orbit_eV": 0.0, "magnetic_order": "none"}, "notes_on_the_results": {"notes": ["HSE06 with spin–orbit coupling wasn't run, since so plain a metal would have no gap with it either.", "The remaining notes are on the crystal's structure and ground state.", "The ground state's Fermi level lies about 0.7 eV below a gap of about 1.3 eV, with 2 holes between them for every 14 atoms.", "Spin–orbit coupling takes the ground state's density of states at the Fermi level from 0.62 to 0.35 per eV per atom. So large a change may come from a sharp peak, and is then unreliable."]}, "run_times": {"this_property": ["HSE06 single point with band energies (14 atoms, 32 k-points, bands at 2 k-points): 40 s on 16 vCPUs (AMD EPYC)."]}}